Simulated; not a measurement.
{"formula": "Na6Fe2(CO3)4(SO4)", "space_group": "Fddd", "property": "Bader charges", "method": {"name": "r²SCAN+U (U = 2.5 eV on Fe), with Bader's analysis of the density", "program": "our DFT code", "known_error": "In our tests on over 100 crystals, our DFT code's and VASP's mean charges of an element differed by 0.01 e in the median, and by about 0.3 e at most, in perchlorates, where our DFT code's match a calculation with all the electrons."}, "notes": ["Sites are numbered by element in the order of the structure's list, and are given only where an element's atoms differ by 0.05 e or more.", "A Bader charge is not an oxidation state: in a salt it's usually smaller, and in an alloy it also counts how the atoms share the space.", "Our own script averages the atoms' charges, and gives any maximum of the density on a bond between two like atoms of a non-metal or metalloid to those atoms.", "The remaining notes are on the crystal's structure and ground state.", "In our tests on oxides, the gap in r²SCAN with a U missed measured ones by 0.5 eV on average, and was about as often too wide as too narrow.", "r²SCAN+U can choose the wrong magnetic order, or give one to a crystal that really has none.", "With a U, an order of the d orbitals can distort a crystal far more than it really does."], "values": {"mean_charges_e": {"Na": 0.9, "Fe": 1.54, "C": 2.36, "S": 4.03, "O": -1.37}, "charges_of_unlike_sites_e": {"O1": -1.34, "O2": -1.34, "O3": -1.46, "O4": -1.34}, "mean_basin_volumes_Å3": {"Na": 8.5, "Fe": 9.9, "C": 3.3, "S": 3.5, "O": 15.4}}, "structure": {"origin_choice": 2, "cell": {"a": 13.797, "b": 13.896, "c": 13.998}, "sites": [["Na", "16e", 0.4087, 0.125, 0.125], ["Na", "16f", 0.125, 0.4093, 0.125], ["Na", "16g", 0.125, 0.125, 0.4106], ["Fe", "16c", 0, 0, 0], ["C", "32h", 0.0309, 0.0302, 0.221], ["S", "8b", 0.125, 0.125, 0.625], ["O", "32h", 0.0188, 0.0991, 0.2811], ["O", "32h", 0.0292, 0.2679, 0.4022], ["O", "32h", 0.0628, 0.0633, 0.5637], ["O", "32h", 0.1022, 0.2792, 0.018]], "relaxed_in": "r²SCAN+U (U = 2.5 eV on Fe)", "starting_structure": "a calculated one from the Materials Project"}, "ground_state": {"method": "r²SCAN+U", "program": "our DFT code", "energy_above_hull_meV_per_atom": 0, "magnetic_order": "antiferromagnetic"}, "notes_on_the_results": {"notes": ["The remaining notes are on the crystal's structure and ground state.", "The crystal's relaxation began in space group Fd-3 with 58 atoms in the primitive cell, and didn't keep that symmetry."]}, "run_times": {"this_property": ["Our DFT code, r²SCAN+U single point with Bader charges (58 atoms, 4×4×4 k-mesh, spin-polarised): 3.0 min on 16 vCPUs (AMD EPYC)."]}}